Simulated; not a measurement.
{"series": "Selective deposition: a molecule's loss from a layer of AcOH [acetic acid] on a disordered RuO₂ layer on Ru(0001), with 3.8 OH per nm² (a model of ruthenium's native oxide), by each co-reactant", "what_changes": "the co-reactant", "about": "These values are gathered from the members' own records, and the series may have further members that aren't given here. A pair of members is compared in the methods that have both. The methods disagree on it if two put it in opposite orders, each by more than any stated margin, and it's otherwise too close to tell if one is within that margin. Signs are counted likewise. A percentage is null where the mean size is within the margin. Agreement between methods doesn't show that they're right.", "quantities": [{"quantity": "the energy of the fastest reaction's top, from the reactants, in eV", "methods_and_checks": ["Each member is the first loss from one small, full layer, of a molecule from its better-held half (or of the nearest pairs, for a disulfide). A molecule's going back as it came is left out of the losses by heat. Which sorts were searched depends on what lies near those molecules, such as a proton of the face's, so a difference between members may be their packings' doing. A lower path, or another reaction altogether, may exist. Plane-wave PAW DFT on slabs in the DFT code. Learned potentials proposed the structures, r²SCAN+rVV10 converged them, and any other method is a single point on those. Energies have no zero-point terms. The fastest of the searched reactions is taken for each member, by transition-state theory at 250 °C and 10 Pa, so its sort can change along the series. No rate can exceed the gas's collisions with a site. A star marks what is bound to the surface, and an amorphous face is one small patch, whose sites may not be typical. A product can fall back until its by-product leaves, or until a further step uses it up, which is assumed to take a second. An H atom that splits off an arriving molecule on a metal is assumed not to return. This method's transition states missed our check against measurements: r²SCAN+rVV10 put 18 of 19, mostly of small molecules on silicon and metals, lower against the gas than experiments do, and was off by 0.38 eV on average (76% of their mean size, or 3.7 decades in a rate at 250 °C), and rev-vdW-DF2 by 0.30 eV (59%). A second check judged r²SCAN+rVV10's mean errors by pass marks that we fixed beforehand. Its measurements are mostly of small molecules, and its desorptions mostly of weakly bound ones, near 200 K. The 55 free-energy barriers to desorption from metals were 22% off, mostly too high, which passes, but is no better than guessing one value for all (rev-vdW-DF2 was 30% off, mostly too low, and misses). Without Au and Ag r²SCAN+rVV10's error is 32%, which would miss. The 31 on bare oxides and graphite were 18% off, which passes (rev-vdW-DF2 was 29% off, and misses). The 20 prefactors of desorption were 1.5 decades off, mostly too high, which only just passes, but is no better than guessing one value for all. The 16 free-energy barriers to a first reaction on metals were 26% off, mostly too low, which misses (rev-vdW-DF2 was 26% off, mostly too low, and misses). The 14 free-energy barriers to a layer's decomposition on metals were 51% off, mostly too high, which misses, and is no better than guessing one value for all (rev-vdW-DF2 was 50% off, and misses). The worst was four times too high, in a perfect layer that left its fragments no free site, and 3 more layers gave no value. The 10 chances that a precursor reacts at a collision were 4.2 decades off, too high in 8, which misses, and is no better than guessing one value for all (rev-vdW-DF2 was 4.0 decades off, too high in 8, and misses). About half of those references are our estimates from the dose that saturates a face, whereas the calculation is for its best site. The 12 chances that H₂ or CH₄ reacts at a collision with a metal were 1.6 decades off, too high in 12, which passes (rev-vdW-DF2 was 1.0 decades off, too high in 10, and passes). The 43 full layers' densities were 27% off, which misses. On metals the outcome was right for 42 of 43 molecules that react on heating, and 18 of 27 that leave whole, which misses. Another 5 of its slowest cases hadn't ended. No rate was checked for a precursor of Mo, Ru or Hf, on a native oxide, or for any precursor on a layer. These are calculated steps on ideal slabs, and no forecast of whether or where a film grows, even where the methods agree. A rule that we built on such steps called 22 of 50 published cases of selective deposition rightly (44%), where always saying “no selectivity” gets 25."], "members": [{"member": "H₂ [hydrogen]", "note": "C₂H₃O₂* + H₂ → AcOH + H*. In r²SCAN+rVV10 its products lie 0.67 eV above that top, which can matter more to its rate. The layer is crowded, in that its weakest molecule gains 0.8 eV less than a lone one in r²SCAN+rVV10. Any one molecule's loss can relieve that, so a fast loss may only thin the layer.", "r²SCAN+rVV10": 0.56, "rev-vdW-DF2": 0.67, "optB88-vdW": 0.71}]}, {"quantity": "the fastest reaction's barrier from the bound molecule, in eV", "methods_and_checks": ["Each member is the first loss from one small, full layer, of a molecule from its better-held half (or of the nearest pairs, for a disulfide). A molecule's going back as it came is left out of the losses by heat. Which sorts were searched depends on what lies near those molecules, such as a proton of the face's, so a difference between members may be their packings' doing. A lower path, or another reaction altogether, may exist. Plane-wave PAW DFT on slabs in the DFT code. Learned potentials proposed the structures, r²SCAN+rVV10 converged them, and any other method is a single point on those. Energies have no zero-point terms. The fastest of the searched reactions is taken for each member, by transition-state theory at 250 °C and 10 Pa, so its sort can change along the series. No rate can exceed the gas's collisions with a site. A star marks what is bound to the surface, and an amorphous face is one small patch, whose sites may not be typical. A product can fall back until its by-product leaves, or until a further step uses it up, which is assumed to take a second. An H atom that splits off an arriving molecule on a metal is assumed not to return. This method's transition states missed our check against measurements: r²SCAN+rVV10 put 18 of 19, mostly of small molecules on silicon and metals, lower against the gas than experiments do, and was off by 0.38 eV on average (76% of their mean size, or 3.7 decades in a rate at 250 °C), and rev-vdW-DF2 by 0.30 eV (59%). A second check judged r²SCAN+rVV10's mean errors by pass marks that we fixed beforehand. Its measurements are mostly of small molecules, and its desorptions mostly of weakly bound ones, near 200 K. The 55 free-energy barriers to desorption from metals were 22% off, mostly too high, which passes, but is no better than guessing one value for all (rev-vdW-DF2 was 30% off, mostly too low, and misses). Without Au and Ag r²SCAN+rVV10's error is 32%, which would miss. The 31 on bare oxides and graphite were 18% off, which passes (rev-vdW-DF2 was 29% off, and misses). The 20 prefactors of desorption were 1.5 decades off, mostly too high, which only just passes, but is no better than guessing one value for all. The 16 free-energy barriers to a first reaction on metals were 26% off, mostly too low, which misses (rev-vdW-DF2 was 26% off, mostly too low, and misses). The 14 free-energy barriers to a layer's decomposition on metals were 51% off, mostly too high, which misses, and is no better than guessing one value for all (rev-vdW-DF2 was 50% off, and misses). The worst was four times too high, in a perfect layer that left its fragments no free site, and 3 more layers gave no value. The 10 chances that a precursor reacts at a collision were 4.2 decades off, too high in 8, which misses, and is no better than guessing one value for all (rev-vdW-DF2 was 4.0 decades off, too high in 8, and misses). About half of those references are our estimates from the dose that saturates a face, whereas the calculation is for its best site. The 12 chances that H₂ or CH₄ reacts at a collision with a metal were 1.6 decades off, too high in 12, which passes (rev-vdW-DF2 was 1.0 decades off, too high in 10, and passes). The 43 full layers' densities were 27% off, which misses. On metals the outcome was right for 42 of 43 molecules that react on heating, and 18 of 27 that leave whole, which misses. Another 5 of its slowest cases hadn't ended. No rate was checked for a precursor of Mo, Ru or Hf, on a native oxide, or for any precursor on a layer. These are calculated steps on ideal slabs, and no forecast of whether or where a film grows, even where the methods agree. A rule that we built on such steps called 22 of 50 published cases of selective deposition rightly (44%), where always saying “no selectivity” gets 25."], "members": [{"member": "H₂ [hydrogen]", "note": "C₂H₃O₂* + H₂ → AcOH + H*. In r²SCAN+rVV10 its products lie 0.67 eV above that top, which can matter more to its rate. The layer is crowded, in that its weakest molecule gains 0.8 eV less than a lone one in r²SCAN+rVV10. Any one molecule's loss can relieve that, so a fast loss may only thin the layer.", "r²SCAN+rVV10": 0.76, "rev-vdW-DF2": 0.79, "optB88-vdW": 0.83}]}, {"quantity": "the fastest reaction's effective free-energy barrier G at 250 °C and 10 Pa, in eV, such that its rate for a site is (kT/h) exp(−G/kT)", "methods_and_checks": ["Each member is the first loss from one small, full layer, of a molecule from its better-held half (or of the nearest pairs, for a disulfide). A molecule's going back as it came is left out of the losses by heat. Which sorts were searched depends on what lies near those molecules, such as a proton of the face's, so a difference between members may be their packings' doing. A lower path, or another reaction altogether, may exist. Plane-wave PAW DFT on slabs in the DFT code. Learned potentials proposed the structures, r²SCAN+rVV10 converged them, and any other method is a single point on those. Energies have no zero-point terms. The fastest of the searched reactions is taken for each member, by transition-state theory at 250 °C and 10 Pa, so its sort can change along the series. No rate can exceed the gas's collisions with a site. A star marks what is bound to the surface, and an amorphous face is one small patch, whose sites may not be typical. A product can fall back until its by-product leaves, or until a further step uses it up, which is assumed to take a second. An H atom that splits off an arriving molecule on a metal is assumed not to return. This method's transition states missed our check against measurements: r²SCAN+rVV10 put 18 of 19, mostly of small molecules on silicon and metals, lower against the gas than experiments do, and was off by 0.38 eV on average (76% of their mean size, or 3.7 decades in a rate at 250 °C), and rev-vdW-DF2 by 0.30 eV (59%). A second check judged r²SCAN+rVV10's mean errors by pass marks that we fixed beforehand. Its measurements are mostly of small molecules, and its desorptions mostly of weakly bound ones, near 200 K. The 55 free-energy barriers to desorption from metals were 22% off, mostly too high, which passes, but is no better than guessing one value for all (rev-vdW-DF2 was 30% off, mostly too low, and misses). Without Au and Ag r²SCAN+rVV10's error is 32%, which would miss. The 31 on bare oxides and graphite were 18% off, which passes (rev-vdW-DF2 was 29% off, and misses). The 20 prefactors of desorption were 1.5 decades off, mostly too high, which only just passes, but is no better than guessing one value for all. The 16 free-energy barriers to a first reaction on metals were 26% off, mostly too low, which misses (rev-vdW-DF2 was 26% off, mostly too low, and misses). The 14 free-energy barriers to a layer's decomposition on metals were 51% off, mostly too high, which misses, and is no better than guessing one value for all (rev-vdW-DF2 was 50% off, and misses). The worst was four times too high, in a perfect layer that left its fragments no free site, and 3 more layers gave no value. The 10 chances that a precursor reacts at a collision were 4.2 decades off, too high in 8, which misses, and is no better than guessing one value for all (rev-vdW-DF2 was 4.0 decades off, too high in 8, and misses). About half of those references are our estimates from the dose that saturates a face, whereas the calculation is for its best site. The 12 chances that H₂ or CH₄ reacts at a collision with a metal were 1.6 decades off, too high in 12, which passes (rev-vdW-DF2 was 1.0 decades off, too high in 10, and passes). The 43 full layers' densities were 27% off, which misses. On metals the outcome was right for 42 of 43 molecules that react on heating, and 18 of 27 that leave whole, which misses. Another 5 of its slowest cases hadn't ended. No rate was checked for a precursor of Mo, Ru or Hf, on a native oxide, or for any precursor on a layer. These are calculated steps on ideal slabs, and no forecast of whether or where a film grows, even where the methods agree. A rule that we built on such steps called 22 of 50 published cases of selective deposition rightly (44%), where always saying “no selectivity” gets 25."], "members": [{"member": "H₂ [hydrogen]", "note": "C₂H₃O₂* + H₂ → AcOH + H*. In r²SCAN+rVV10 its products lie 0.67 eV above that top, which can matter more to its rate. In r²SCAN+rVV10 that rate is 10^-4.6 s⁻¹. The layer is crowded, in that its weakest molecule gains 0.8 eV less than a lone one in r²SCAN+rVV10. Any one molecule's loss can relieve that, so a fast loss may only thin the layer.", "r²SCAN+rVV10": 1.83, "rev-vdW-DF2": 1.85, "optB88-vdW": 1.95}]}]}